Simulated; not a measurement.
{"formula": "PtAl", "space_group": "P2_13", "property": "core-level binding energy in X-ray photoemission", "of": {"line": "Al 2p3/2"}, "method": {"name": "HSE06 without the valence electrons' spin–orbit coupling, with a core electron lifted to the Fermi level on one atom in a supercell of 32 atoms, and the valence electrons relaxed (ΔSCF)", "program": "dft", "known_error": "In our tests without moments, this calculation in HSE06 missed 25 measured lines of B to Ti by 0.45 eV on average, mostly on the low side."}, "notes": ["The energies are the calculation's own, with no measured line to set their scale. In the supercell, the DFT code's search for a lower state of the electrons was off. Satellites, vibrations and surfaces are left out."], "caution": "Some of these results are doubtful; see the notes after them.", "values": {"binding_energy_from_the_fermi_level_eV": 72.98, "counted_from": "the Fermi level"}, "structure": {"cell": {"a": 4.879}, "sites": [["Pt", "4a", 0.0951, 0.0951, 0.0951], ["Al", "4a", 0.4059, 0.4059, 0.4059]], "relaxed_in": "r²SCAN", "starting_structure": "a calculated one from the Materials Project"}, "ground_state": {"method": "r²SCAN", "program": "dft", "energy_above_hull_meV_per_atom": 0, "magnetic_order": "none"}, "notes_on_the_results": {"notes": ["The crystal has few states at the Fermi level, so the lifted electron may raise that level in the supercell, and the energy with it. In r²SCAN such crystals' lines lay up to 0.8 eV above those with the electron taken out.", "The same calculation in plain r²SCAN gives 74.56 eV. Part of that difference is the core's own, and alike in all of the element's crystals.", "The remaining notes are on the crystal's structure and ground state.", "Learned potentials relaxed some other structures of this formula and put them higher, and DFT didn't calculate them, so one may still be lower.", "Spin–orbit coupling takes the ground state's density of states at the Fermi level from 0.14 to 0.17 per eV per atom."]}, "run_times": {"this_property": ["HSE06 single point (8 atoms, 256 k-points): 19 s on 16 vCPUs (AMD EPYC).", "HSE06 ΔSCF core-level binding energy from a ground state and a spin-polarised core-hole run (32 atoms, 4×4×4 k-mesh): 22 min on 16 vCPUs (Intel Xeon).", "r²SCAN single point (8 atoms, 256 k-points): 6 s on 4 vCPUs (AMD EPYC).", "r²SCAN ΔSCF core-level binding energy from a ground state and a spin-polarised core-hole run (32 atoms, 4×4×4 k-mesh): 37 s on 16 vCPUs (AMD EPYC).", "Together these used 6.1 vCPU-hours."]}}